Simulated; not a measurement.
{"subject": "A step of wet etching: the Si–H bond of SiH₂(OH)–H, attacked in water by F⁻, with 3 further water molecules", "context": "The molecule can be a dissolved product of etching. The etchant is met in ammonium fluoride and buffered HF. Clusters and etchants are crossed systematically, so this needn't be a workable etch, and one step's rate isn't a film's etch rate.", "cluster_smiles": "O[SiH2:1][H:2]", "etchant_smiles": "[F-:3]", "numbered_atoms": "1 is the centre, 2 leaves it, and 3 or an atom like it attacks. Protons on N, O, S and halogens are free to move, so the names are of the starting forms.", "total_charge": -1, "method": {"search": "A learned potential (OrbMol-v2), with a correction for the solvent that we fitted to DFT, searched at random for the complexes, intermediates and saddles, with protons passing directly or by way of the other molecules. It kept only paths on which the named etchant breaks the named bond, though a water may bind the centre too, and which leave the cluster's other bonds whole. So an attack by another of the molecules, on another bond or on a capping group may be faster. Most of that search ran on a quicker network that we taught to copy the potential, which then refined the lowest. All structures are closed shells, so no path by way of radicals, or of the solid's own electrons and holes, was searched.", "structures_and_vibrations": "B3LYP-D4 in PySCF, in a C-PCM continuum of water with SMD's radii (but at least 2 Å for metals), then converged the lowest candidates, followed each saddle downhill to both its ends by relaxations in short steps, and gave the vibrations, by differences of its forces. Its basis is def2-SVP on H to F, and def2-TZVP on heavier atoms without the main groups' f functions, with diffuse functions on N, chalcogens and halogens. Every structure, vibration and energy here is from DFT or beyond. ", "energies": "Final energies are single points by PySCF, in the def2-TZVPD basis with density fitting, in SMD's continuum of water at 25 °C, with SMD18's radii for Br and I and at least 2 Å for each metal. Elements past Kr have def2's scalar-relativistic core potentials, and there is no other relativity, no spin–orbit coupling and no counterpoise correction. The second continuum is C-PCM, with 1.2 times the van der Waals radii (1.32 Å for H, and at least 2.4 Å for metals) and no surface tensions. The values in a vacuum are on the same structures. There most ions with two or more negative charges don't bind their last electrons, which only the basis holds in. CCSD(T) is a composite estimate of its basis limit in a vacuum, with ωB97M-V's solvation energy added: Hartree–Fock in quadruple zeta, MP2's correlation extrapolated from triple and quadruple zeta (both by PySCF), and Psi4's DLPNO-CCSD(T) less its local MP2 in triple zeta, with its normal cut-offs, but for a tight one on pairs and looser ones on triples. The bases are jun-cc-pV(n+d)Z for H, B to F and Al to Cl, cc-pwCVnZ for the d block, and aug-cc-pwCVnZ less its highest diffuse shell for the heavier p block, with core potentials from Cu on. The d block's outer cores and the heavier p block's d shells are correlated, and other cores are frozen. On 14 small reactions of ours, the local approximation was 0.014 eV (0.6% of their mean size) from canonical CCSD(T) on average, and at most 0.04 eV (3%), and bound every complex a little too weakly.", "charges_and_bond_orders": "Charges, Wiberg's bond orders (both in intrinsic atomic orbitals) and frontier levels are ωB97M-V's in SMD. Atoms are numbered by their lines in that point's own structure, and angles are in degrees.", "free_energies": "A free energy adds to each method's energy the zero-point and thermal terms of a rigid rotor and harmonic oscillator, with Grimme's free-rotor entropy for soft modes, at 1 mol/L. Each state is the lowest arrangement that was found for it, with no symmetry number or entropy of conformers, so values are for one bond. Changes of conformer and of hydrogen bonds, the moves of protons away from an intermediate's centre or within the reactants' and products' complexes, and a metal's uptake of water are all taken to be fast.", "barriers_and_rates": "The barrier is the largest rise in free energy along the path, from the separate reactants, their complex, or any intermediate that is reached before that rise's top. B3LYP-D4, with estimated thermal terms, judges which minima off the path are so reached. But where such a minimum seemed deep enough to raise the barrier, and its way in lay within about 30 kJ/mol of that top, ωB97M-V at 25 °C settles it for all methods. Every method's barrier is along the path that is lowest by ωB97M-V, which needn't be its own lowest. Rates are Eyring's, with no tunnelling or recrossing. The continuum is that of pure water at 25 °C at every temperature, which is a rough stand-in for a hot or concentrated bath, and its own entropy is counted in the energy. Bringing molecules together costs a gas's entropy here, so a barrier from the separate reactants probably grows too fast with temperature, by roughly 15 kJ/mol in 100 K, and these rates give no reliable activation energy."}, "known_errors": "These calculations missed their check against measurements, in every method. On 31 measured rates of molecules in water, ωB97M-V's barriers are 13 kJ/mol (17%) off on average, which is over a hundredfold in rate. It orders 49 of 53 clearly different pairs of molecules' rates rightly, but its differences are about as far off as the measured ones are large. Against 19 etch rates of Si, Ge and their compounds, each taken as one site's barrier, it's 27 kJ/mol (30%) off, and orders only 16 of 21 clear pairs rightly, so it doesn't predict selectivities. Its 22 activation energies are 30 kJ/mol (51%) too low on average. No molecule tested an oxidation, fluoride's attack on Si, or any bond of Si or Ge but Si–O, and nothing tested HfO₂, ZrO₂, a low-k film or any III–V compound but AlN. For Si–Si and Si–H bonds, ωB97M-V's barriers are 4 kJ/mol (5%) off on average against five etch rates of silicon, in baths with no oxidant. In our own tests, three new searches in place of the one, with an earlier and less thorough way of following them up, moved 102 barriers by 4 kJ/mol (6%) on average, 13 of them by over 10, and by at most 26. Converging and vibrating the structures again in a triple-zeta basis on every atom moved 21 smaller cases' barriers by 1.2 kJ/mol (1.4%) on average, and by at most 4. The forces leave out the grid's response. Adding it, on a finer grid, moved 34 structures' free energies by 0.3 kJ/mol on average (0.4% of a typical barrier), and by at most 3.", "separate_reactants": {"about": "The zero of every level is the cluster alone at 1 mol/L, and the etchant together with its waters at 1 mol/L, each in the continuum.", "cluster": {"centre": "Si2", "centre's_charge": 1.05, "centre's_neighbours": [{"atoms": "Si2–H4", "group": "H, which leaves", "length_ang": 1.485, "bond_order": 0.91, "charge": -0.19}, {"atoms": "Si2–O1", "group": "OH", "length_ang": 1.662, "bond_order": 0.75, "charge": -0.92, "hydrogen_bonds_accepted": 0, "angle_from_the_leaving_atom": 111}, {"atoms": "Si2–H5", "group": "H", "length_ang": 1.485, "bond_order": 0.91, "charge": -0.19, "angle_from_the_leaving_atom": 109}, {"atoms": "Si2–H6", "group": "H", "length_ang": 1.479, "bond_order": 0.93, "charge": -0.17, "angle_from_the_leaving_atom": 110}], "highest_filled_eV": -11.033, "lowest_empty_eV": 0.998}, "etchant_with_its_waters": {"molecules": "F⁻ + 3 H₂O", "highest_filled_eV": -11.043, "imaginary_modes_counted_as_real_per_cm": ["44i"]}}, "mechanism": "associative: the centre takes a new group, and the bond breaks afterwards", "lowest_path_found": [{"point": "the reactants' complex", "molecules": "SiH₄O + F⁻ + 3 H₂O", "free_energy_at_25_C_kJ_per_mol": {"ωB97M-V": 19.3, "PBE0-D3(BJ)": 16.1, "r²SCAN-D4": 12.5, "LC-ωPBE-D3(BJ)": 22.2, "CCSD(T)": 21.8, "ωB97M-V in C-PCM": 16.5}, "energy_without_thermal_terms_by_ωB97M-V_kJ_per_mol": -40.9, "centre": "Si2", "centre's_charge": 1.03, "centre's_neighbours": [{"atoms": "Si2–H3", "group": "H, which leaves", "length_ang": 1.487, "bond_order": 0.9, "charge": -0.2}, {"atoms": "Si2–O1", "group": "OH", "length_ang": 1.645, "bond_order": 0.79, "charge": -0.96, "hydrogen_bonds_accepted": 0, "angle_from_the_leaving_atom": 112}, {"atoms": "Si2–H9", "group": "H", "length_ang": 1.487, "bond_order": 0.9, "charge": -0.2, "angle_from_the_leaving_atom": 108}, {"atoms": "Si2–H10", "group": "H", "length_ang": 1.483, "bond_order": 0.92, "charge": -0.18, "angle_from_the_leaving_atom": 109}]}, {"point": "saddle 1", "what": "Between the two ends of its descents, Si2–F4 forms.", "unstable_mode_per_cm": "95i", "that_mode_mostly_changes": ["Si2–F4"], "free_energy_at_25_C_kJ_per_mol": {"ωB97M-V": 40.9, "PBE0-D3(BJ)": 44.6, "r²SCAN-D4": 36.1, "LC-ωPBE-D3(BJ)": 49.8, "CCSD(T)": 47.6, "ωB97M-V in C-PCM": 36.3}, "energy_without_thermal_terms_by_ωB97M-V_kJ_per_mol": -27.6, "centre": "Si2", "centre's_charge": 1.04, "centre's_neighbours": [{"atoms": "Si2–H3", "group": "H, which leaves", "length_ang": 1.512, "bond_order": 0.85, "charge": -0.25}, {"atoms": "Si2–O1", "group": "OH", "length_ang": 1.669, "bond_order": 0.74, "charge": -0.93, "hydrogen_bonds_accepted": 0, "angle_from_the_leaving_atom": 97}, {"atoms": "Si2–F4", "group": "F", "length_ang": 2.228, "bond_order": 0.18, "charge": -0.67, "hydrogen_bonds_accepted": 2, "angle_from_the_leaving_atom": 179}, {"atoms": "Si2–H9", "group": "H", "length_ang": 1.484, "bond_order": 0.88, "charge": -0.21, "angle_from_the_leaving_atom": 101}, {"atoms": "Si2–H10", "group": "H", "length_ang": 1.484, "bond_order": 0.88, "charge": -0.21, "angle_from_the_leaving_atom": 101}]}, {"point": "intermediate 1", "what": "an adduct", "molecules": "SiH₄OF⁻ + 3 H₂O", "free_energy_at_25_C_kJ_per_mol": {"ωB97M-V": 30.7, "PBE0-D3(BJ)": 31.4, "r²SCAN-D4": 29.4, "LC-ωPBE-D3(BJ)": 36.1, "CCSD(T)": 33.6, "ωB97M-V in C-PCM": 21.3}, "energy_without_thermal_terms_by_ωB97M-V_kJ_per_mol": -35.1, "centre": "Si2", "centre's_charge": 1.07, "centre's_neighbours": [{"atoms": "Si2–H3", "group": "H, which leaves", "length_ang": 1.493, "bond_order": 0.89, "charge": -0.23}, {"atoms": "Si2–O1", "group": "OH", "length_ang": 1.85, "bond_order": 0.47, "charge": -0.87, "hydrogen_bonds_accepted": 2, "angle_from_the_leaving_atom": 92}, {"atoms": "Si2–F4", "group": "F", "length_ang": 1.78, "bond_order": 0.41, "charge": -0.71, "hydrogen_bonds_accepted": 0, "angle_from_the_leaving_atom": 90}, {"atoms": "Si2–H9", "group": "H", "length_ang": 1.492, "bond_order": 0.89, "charge": -0.23, "angle_from_the_leaving_atom": 118}, {"atoms": "Si2–H10", "group": "H", "length_ang": 1.489, "bond_order": 0.89, "charge": -0.23, "angle_from_the_leaving_atom": 121}]}, {"point": "held point 1", "what": "No lower saddle was found for this part, in which Si2–H3 breaks. In its place this is the structure relaxed with Si2–H3 held apart, from which DFT falls to the bonded side when it's let go.", "force_left_on_that_bond_eV_per_ang": 0.01, "free_energy_at_25_C_kJ_per_mol": {"ωB97M-V": 78.8, "PBE0-D3(BJ)": 75.6, "r²SCAN-D4": 65.8, "LC-ωPBE-D3(BJ)": 90.3, "CCSD(T)": 87.0, "ωB97M-V in C-PCM": 68.1}, "energy_without_thermal_terms_by_ωB97M-V_kJ_per_mol": 26.2, "note": "By ωB97M-V, with the thermal terms, it lies under a neighbouring minimum, and so is no barrier from that side.", "centre": "Si2", "centre's_charge": 1.43, "centre's_neighbours": [{"atoms": "Si2–H3", "group": "H, which leaves", "length_ang": 3.02, "bond_order": 0.08, "charge": -0.59}, {"atoms": "Si2–O1", "group": "OH", "length_ang": 1.629, "bond_order": 0.79, "charge": -0.95, "hydrogen_bonds_accepted": 0, "angle_from_the_leaving_atom": 83}, {"atoms": "Si2–F4", "group": "F", "length_ang": 1.636, "bond_order": 0.58, "charge": -0.61, "hydrogen_bonds_accepted": 0, "angle_from_the_leaving_atom": 174}, {"atoms": "Si2–H9", "group": "H", "length_ang": 1.474, "bond_order": 0.86, "charge": -0.21, "angle_from_the_leaving_atom": 72}, {"atoms": "Si2–H10", "group": "H", "length_ang": 1.475, "bond_order": 0.86, "charge": -0.22, "angle_from_the_leaving_atom": 72}]}, {"point": "intermediate 2", "what": "an intermediate with the bond broken and a new group on the centre", "molecules": "SiH₃OF + H⁻ + 3 H₂O", "free_energy_at_25_C_kJ_per_mol": {"ωB97M-V": 79.3, "PBE0-D3(BJ)": 76.3, "r²SCAN-D4": 65.4, "LC-ωPBE-D3(BJ)": 90.3, "CCSD(T)": 88.4, "ωB97M-V in C-PCM": 66.9}, "energy_without_thermal_terms_by_ωB97M-V_kJ_per_mol": 28.2, "centre": "Si2", "centre's_charge": 1.45, "centre's_neighbours": [{"atoms": "Si2–H3", "group": "H, which leaves", "length_ang": 4.849, "bond_order": 0, "charge": -0.61}, {"atoms": "Si2–O1", "group": "OH", "length_ang": 1.621, "bond_order": 0.84, "charge": -0.94, "hydrogen_bonds_accepted": 0, "angle_from_the_leaving_atom": 47}, {"atoms": "Si2–F4", "group": "F", "length_ang": 1.63, "bond_order": 0.6, "charge": -0.6, "hydrogen_bonds_accepted": 0, "angle_from_the_leaving_atom": 69}, {"atoms": "Si2–H9", "group": "H", "length_ang": 1.476, "bond_order": 0.87, "charge": -0.21, "angle_from_the_leaving_atom": 104}, {"atoms": "Si2–H10", "group": "H", "length_ang": 1.474, "bond_order": 0.89, "charge": -0.2, "angle_from_the_leaving_atom": 141}], "imaginary_modes_counted_as_real_per_cm": ["36i"]}, {"point": "saddle 2", "what": "Between the two ends of its descents, H8 moves from O1 to H3.", "unstable_mode_per_cm": "344i", "that_mode_mostly_changes": ["H3–H8"], "free_energy_at_25_C_kJ_per_mol": {"ωB97M-V": 85.5, "PBE0-D3(BJ)": 86.5, "r²SCAN-D4": 75.5, "LC-ωPBE-D3(BJ)": 98.1, "CCSD(T)": 94.4, "ωB97M-V in C-PCM": 76.5}, "energy_without_thermal_terms_by_ωB97M-V_kJ_per_mol": 37.6, "centre": "Si2", "centre's_charge": 1.45, "centre's_neighbours": [{"atoms": "Si2–H3", "group": "H, which leaves", "length_ang": 4.376, "bond_order": 0, "charge": -0.62}, {"atoms": "Si2–O1", "group": "OH", "length_ang": 1.632, "bond_order": 0.8, "charge": -0.91, "hydrogen_bonds_accepted": 0, "angle_from_the_leaving_atom": 35}, {"atoms": "Si2–F4", "group": "F", "length_ang": 1.626, "bond_order": 0.6, "charge": -0.6, "hydrogen_bonds_accepted": 0, "angle_from_the_leaving_atom": 87}, {"atoms": "Si2–H9", "group": "H", "length_ang": 1.473, "bond_order": 0.88, "charge": -0.2, "angle_from_the_leaving_atom": 96}, {"atoms": "Si2–H10", "group": "H", "length_ang": 1.472, "bond_order": 0.89, "charge": -0.19, "angle_from_the_leaving_atom": 140}], "other_changing_bonds": [{"atoms": "H3–H8", "length_ang": 2.326, "bond_order": 0}]}, {"point": "the products' complex", "molecules": "SiH₂OF⁻ + H₂ + 3 H₂O", "free_energy_at_25_C_kJ_per_mol": {"ωB97M-V": -47.2, "PBE0-D3(BJ)": -41.3, "r²SCAN-D4": -56.3, "LC-ωPBE-D3(BJ)": -36.6, "CCSD(T)": -49.6, "ωB97M-V in C-PCM": -56.0}, "energy_without_thermal_terms_by_ωB97M-V_kJ_per_mol": -85.8, "centre": "Si2", "centre's_charge": 1.41, "centre's_neighbours": [{"atoms": "Si2–H3", "group": "H₂, which leaves", "length_ang": 3.565, "bond_order": 0, "charge": 0.0}, {"atoms": "Si2–O1", "group": "O", "length_ang": 1.584, "bond_order": 1.0, "charge": -1.09, "hydrogen_bonds_accepted": 2}, {"atoms": "Si2–F4", "group": "F", "length_ang": 1.65, "bond_order": 0.56, "charge": -0.62, "hydrogen_bonds_accepted": 0}, {"atoms": "Si2–H9", "group": "H", "length_ang": 1.488, "bond_order": 0.84, "charge": -0.24}, {"atoms": "Si2–H10", "group": "H", "length_ang": 1.488, "bond_order": 0.84, "charge": -0.24}]}], "barrier": {"at_25_C_kJ_per_mol": {"ωB97M-V": 85.5, "PBE0-D3(BJ)": 86.5, "r²SCAN-D4": 75.5, "LC-ωPBE-D3(BJ)": 98.1, "CCSD(T)": 94.4, "ωB97M-V in C-PCM": 76.5}, "range_over_the_methods_kJ_per_mol": 22.6, "that_range_as_percent_of_ωB97M-V's_barrier": 26, "by_ωB97M-V_it_runs": "from the separate reactants to saddle 2", "its_parts_by_ωB97M-V_kJ_per_mol": {"energy_in_a_vacuum": 1.4, "the_continuum": 36.2, "zero_point_energy": -1.8, "thermal_enthalpy": -2.9, "minus_T_times_entropy": 52.6}, "the_same_rise_by_the_structures'_B3LYP-D4_kJ_per_mol": 107.4}, "rates": [{"celsius": 25, "barrier_by_ωB97M-V_kJ_per_mol": 85.5, "log10_of_the_rate_per_second_with_1_mol_per_L_of_etchant": {"ωB97M-V": -2.2, "PBE0-D3(BJ)": -2.4, "r²SCAN-D4": -0.4, "LC-ωPBE-D3(BJ)": -4.4, "CCSD(T)": -3.7, "ωB97M-V in C-PCM": -0.6}, "log10_of_the_dilute_rate_constant_from_the_separate_reactants_by_ωB97M-V_L_per_mol_s": -2.2}, {"celsius": 80, "barrier_by_ωB97M-V_kJ_per_mol": 95.1, "log10_of_the_rate_per_second_with_1_mol_per_L_of_etchant": {"ωB97M-V": -1.2, "PBE0-D3(BJ)": -1.3, "r²SCAN-D4": 0.3, "LC-ωPBE-D3(BJ)": -3.1, "CCSD(T)": -2.5, "ωB97M-V in C-PCM": 0.1}}], "another_path": {"mechanism": "associative: the centre takes a new group, and the bond breaks afterwards", "points": ["the reactants' complex", "saddle 1", "intermediate 1", {"point": "saddle 3", "what": "Between the two ends of its descents, Si2–H3 breaks, H8 moves from O1 to O7, H12 moves from O5 to H3 and H16 moves from O7 to O5.", "unstable_mode_per_cm": "728i", "that_mode_mostly_changes": ["O5–H12", "H3–H12", "Si2–H3"], "free_energy_at_25_C_kJ_per_mol": {"ωB97M-V": 87.7, "PBE0-D3(BJ)": 77.2, "r²SCAN-D4": 63.2, "LC-ωPBE-D3(BJ)": 93.6, "CCSD(T)": 94.2, "ωB97M-V in C-PCM": 80.0}, "energy_without_thermal_terms_by_ωB97M-V_kJ_per_mol": 34.1, "centre": "Si2", "centre's_charge": 1.34, "centre's_neighbours": [{"atoms": "Si2–H3", "group": "H₂, which leaves", "length_ang": 1.963, "bond_order": 0.26, "charge": -0.28}, {"atoms": "Si2–O1", "group": "OH", "length_ang": 1.649, "bond_order": 0.76, "charge": -0.94, "hydrogen_bonds_accepted": 0, "angle_from_the_leaving_atom": 89}, {"atoms": "Si2–F4", "group": "F", "length_ang": 1.678, "bond_order": 0.51, "charge": -0.65, "hydrogen_bonds_accepted": 0, "angle_from_the_leaving_atom": 174}, {"atoms": "Si2–H9", "group": "H", "length_ang": 1.478, "bond_order": 0.86, "charge": -0.23, "angle_from_the_leaving_atom": 82}, {"atoms": "Si2–H10", "group": "H", "length_ang": 1.478, "bond_order": 0.85, "charge": -0.22, "angle_from_the_leaving_atom": 78}], "other_changing_bonds": [{"atoms": "H3–H12", "length_ang": 0.953, "bond_order": 0.52}, {"atoms": "O5–H12", "length_ang": 1.321, "bond_order": 0.34}]}, "the products' complex"], "barrier_at_25_C_kJ_per_mol": {"ωB97M-V": 87.7, "PBE0-D3(BJ)": 77.2, "r²SCAN-D4": 63.2, "LC-ωPBE-D3(BJ)": 93.6, "CCSD(T)": 94.2, "ωB97M-V in C-PCM": 80.0}}, "net_reaction": {"about": "That bond's reaction with the neutral reagent, between separate molecules in the continuum with no explicit water, each at 1 mol/L but for water, which is pure. Against eight measured equilibria, ωB97M-V's net reactions are 28 kJ/mol (109%) too favourable for the four in which HF replaces a borate's OH, and 6 (47%) off on average for the rest. Against the NBS tables (Wagman et al., J. Phys. Chem. Ref. Data 11, Suppl. 2, 1982), ωB97M-V in SMD hydrates a lone HF 14 kJ/mol (43%) too weakly, and a water 4 kJ/mol (16%) too strongly, which by itself makes the side with HF too high.", "smiles": "F + O[SiH3] >> O[SiH2]F + [H][H]", "free_energy_at_25_C_kJ_per_mol": {"ωB97M-V": -118.0, "PBE0-D3(BJ)": -109.0, "r²SCAN-D4": -124.3, "LC-ωPBE-D3(BJ)": -112.5, "CCSD(T)": -117.4, "ωB97M-V in C-PCM": -122.9}, "energy_without_thermal_terms_by_ωB97M-V_kJ_per_mol": -114.9}, "starts_in_the_search": 9362, "series": ["Si–H, with H or OH on the centre, in which what changes is the number of OH groups on the centre", "SiH₂(OH)–H with each etchant"], "structures_ang": {"the separate cluster": ["O 1.187 0.352 0.331", "Si -0.380 0.057 -0.139", "H 1.720 -0.392 0.653", "H -0.431 -0.914 -1.261", "H -1.188 -0.471 0.990", "H -0.908 1.368 -0.574"], "the reactants' complex": ["O 0.162 1.929 1.005", "Si -0.281 0.725 2.036", "H -1.556 0.082 1.623", "F 0.635 1.225 -1.374", "O -0.419 -2.321 -0.727", "O 2.027 -0.914 -0.850", "O -1.645 0.014 -1.738", "H 0.361 1.677 0.045", "H 0.758 -0.335 2.129", "H -0.462 1.343 3.372", "H 0.486 -1.939 -0.712", "H -0.962 -1.573 -1.061", "H 2.410 -0.781 0.030", "H 1.543 -0.065 -1.053", "H -2.262 0.409 -1.104", "H -0.795 0.524 -1.620"], "saddle 1": ["O 0.331 1.439 -0.925", "Si 0.475 1.958 0.655", "H 0.822 3.395 0.334", "F -0.035 -0.148 1.174", "O -0.297 -1.228 -1.894", "O 1.519 -1.949 0.147", "O -2.241 -1.036 0.145", "H 0.111 0.502 -1.105", "H 1.675 1.542 1.422", "H -0.766 2.138 1.449", "H -1.096 -1.257 -1.324", "H 0.403 -1.616 -1.325", "H 2.397 -1.559 0.020", "H 0.985 -1.243 0.610", "H -1.444 -0.652 0.608", "H -2.840 -0.286 0.010"], "intermediate 1": ["O 0.138 0.830 -0.437", "Si 1.286 0.117 -1.700", "H 0.409 0.570 -2.820", "F 2.383 -0.653 -2.872", "O 0.865 0.200 2.071", "O -2.256 -0.370 -0.224", "O -1.590 -1.142 2.403", "H 0.005 1.786 -0.536", "H 2.394 1.016 -1.263", "H 1.065 -1.204 -1.048", "H 0.950 1.018 2.583", "H 0.621 0.495 1.148", "H -2.260 -1.100 -0.861", "H -1.374 0.081 -0.354", "H -0.714 -0.696 2.412", "H -1.922 -0.947 1.499"], "held point 1": ["O -0.695 -1.715 1.305", "Si 0.921 -1.830 1.474", "H 0.940 -0.530 -1.251", "F 1.091 -2.535 2.940", "O -1.495 -0.580 -0.937", "O 1.062 1.807 -0.533", "O -1.631 2.161 -0.256", "H -1.078 -1.288 0.478", "H 1.616 -0.536 1.599", "H 1.565 -2.767 0.534", "H -0.503 -0.549 -1.170", "H -1.704 0.358 -0.729", "H 1.048 0.831 -0.844", "H 1.469 2.293 -1.268", "H -1.963 2.735 -0.963", "H -0.646 2.145 -0.379"], "intermediate 2": ["O 0.069 -1.850 -1.200", "Si 1.067 -0.964 -2.120", "H -0.496 -0.494 2.446", "F 2.169 -0.207 -1.188", "O -0.624 1.971 -0.318", "O 1.072 1.321 1.823", "O -1.616 -0.595 0.352", "H -0.618 -1.400 -0.612", "H 0.377 0.112 -2.857", "H 1.829 -1.880 -2.987", "H 0.033 1.885 0.409", "H -1.143 1.147 -0.223", "H 0.445 0.578 2.116", "H 1.087 1.935 2.574", "H -2.491 -0.989 0.489", "H -1.159 -0.568 1.296"], "saddle 2": ["O 0.666 -1.800 -0.660", "Si 1.088 -0.926 -1.972", "H -0.487 -0.762 2.107", "F 2.116 0.258 -1.543", "O -0.592 2.077 -0.303", "O 1.112 1.074 1.696", "O -1.915 -0.340 0.197", "H -0.029 -1.468 -0.061", "H -0.060 -0.259 -2.609", "H 1.846 -1.822 -2.861", "H 0.077 1.857 0.384", "H -1.204 1.312 -0.243", "H 0.469 0.311 1.896", "H 1.125 1.598 2.512", "H -2.827 -0.598 0.401", "H -1.386 -0.511 1.059"], "the products' complex": ["O -0.376 1.011 0.299", "Si -0.313 2.034 -0.908", "H 0.937 -0.884 -2.531", "F -0.815 3.540 -0.456", "O 0.452 -2.588 1.056", "O -1.830 -1.178 0.206", "O 1.769 -0.116 1.316", "H 0.770 -0.969 -1.793", "H -1.226 1.704 -2.036", "H 1.060 2.286 -1.426", "H 1.004 -1.788 1.205", "H -1.323 -0.308 0.242", "H -0.408 -2.206 0.768", "H -2.520 -1.097 0.880", "H 0.965 0.368 0.947", "H 1.852 0.192 2.231"], "saddle 3": ["O 1.537 -1.219 -0.344", "Si 0.208 -2.005 0.235", "H -0.921 -0.731 -0.742", "F 1.050 -3.204 1.054", "O -0.876 1.522 -0.439", "O -1.010 1.572 2.232", "O 1.443 1.195 -1.610", "H 1.461 -0.359 -0.831", "H -0.499 -1.422 1.394", "H -0.543 -2.890 -0.681", "H -1.631 1.869 -0.940", "H -0.929 0.213 -0.607", "H -0.990 1.579 1.231", "H -0.966 0.633 2.464", "H 2.103 1.784 -1.213", "H 0.562 1.464 -1.203"]}, "run_times": ["search by a learned potential (OrbMol-v2) plus a model of solvation, 2 runs (10 to 16 atoms): 170 to 1,429 s each on 16 vCPUs (AMD EPYC, Intel Xeon).", "convergence of saddles, with the descents to their ends, by B3LYP-D4 in C-PCM water, in PySCF, 4 runs (16 atoms): 261 to 406 s each on 4 vCPUs (AMD EPYC, Intel Xeon).", "relaxation of the lowest candidates by B3LYP-D4 in C-PCM water, in PySCF, 10 runs (2 to 16 atoms): 12 to 1,247 s each on 4 vCPUs (AMD EPYC, Intel Xeon).", "vibrations by B3LYP-D4 in C-PCM water, in PySCF, 8 runs (16 atoms): 123 to 144 s each on 16 vCPUs (AMD EPYC, Intel Xeon).", "def2-TZVPD single points in PySCF, in four functionals in SMD water, and in ωB97M-V also in C-PCM and a vacuum, 13 runs (2 to 16 atoms): 5 to 222 s each on 4 vCPUs (AMD EPYC, Intel Xeon).", "search by a learned potential (OrbMol-v2) plus a model of solvation, 4 runs (2 to 6 atoms): 11 to 99 s each on 4 vCPUs (AMD EPYC).", "vibrations by B3LYP-D4 in C-PCM water, in PySCF, 5 runs (2 to 10 atoms): 4 to 75 s each on 4 vCPUs (AMD EPYC, Intel Xeon)."]}